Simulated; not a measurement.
{"formula": "K2TlLaI6", "space_group": "R3", "property": "orbital make-up of the electronic states", "method": {"name": "r²SCAN+rVV10, with Löwdin's projections of the states", "program": "our DFT code", "known_error": "In our tests on 61 crystals, our DFT code and VASP agreed within 0.05 eV on a centre and 1 point on a share nine times in ten, but another choice of orbitals often changes a share by 10 to 60% of itself, and typically moves a centre by 0.1 eV, or by 0.3 for an early metal's d and 0.7 for a metal's p."}, "notes": ["Our DFT code projects the states on free atoms' orbitals, made orthogonal by Löwdin's method, and our own script averages over energy, so counts and shares are approximate.", "A shell's centre is the mean energy of the middle 80% of its filled states, over all its element's atoms, and its marks are the means around their 10% and 90% points. Its count includes its share of the bonds, so a formally empty shell has one too.", "Energies are from the valence-band top, and states are counted down to −12 eV, or −17 for K 3p, Tl 6s, Tl 6p, La 5d and I 5p. A shell may have gaps between its marks, so its centre is a mean and needn't be a level. Weight in a distant band can pull a mark far out, and the centre too.", "The shares of the highest filled and the lowest empty state are means over any states that are degenerate with them. Those within 0.3 eV can differ, since a flatter band nearby can outweigh that state.", "The rest of the states lies in shells that aren't named, such as most elements' outer s, or in no orbital, as between the atoms. Most metals' empty p shells aren't projected on, so their neighbours' counts and shares take in part of that weight.", "The d shell of La is wide enough to take in part of the neighbours' states, so its weight in the filled states can be too high.", "The f shell of La is empty in the free atom, so its count is mixed in from other states, and its weight in the filled states depends much on the projection.", "r²SCAN puts the empty f levels of La too low, so their share of the lowest empty states can be too high.", "These states are calculated without spin–orbit coupling, which would split I 5p and Tl 6p.", "The remaining notes are on the crystal's structure and ground state.", "Without spin–orbit coupling, the gap in r²SCAN+rVV10 of a halide of Tl or Pb is typically about 10% too narrow.", "With spin–orbit coupling a gap in r²SCAN+rVV10 is usually too narrow, so it needn't be nearer the real one than the gap without."], "values": {"filled_shells": {"K 3p": {"electrons_per_atom": 6.0, "centre_eV": -12.82, "lower_mark_eV": -12.9, "upper_mark_eV": -12.7}, "Tl 6s": {"electrons_per_atom": 2.0, "centre_eV": -3.71, "lower_mark_eV": -4.5, "upper_mark_eV": -0.2}, "Tl 6p": {"electrons_per_atom": 0.9, "centre_eV": null, "lower_mark_eV": null, "upper_mark_eV": -1.0}, "La 5d": {"electrons_per_atom": 1.7, "centre_eV": null, "lower_mark_eV": null, "upper_mark_eV": -1.1}, "La 4f": {"electrons_per_atom": 0.2, "centre_eV": -0.87, "lower_mark_eV": -2.5, "upper_mark_eV": -0.4}, "I 5p": {"electrons_per_atom": 5.5, "centre_eV": -1.21, "lower_mark_eV": -2.0, "upper_mark_eV": -0.6}}, "shares_within_0.3_eV_of_the_valence_band_top_percent": {"I 5p": 77, "Tl 6s": 18, "La 5d": 2, "La 4f": 1, "the rest": 2}, "shares_within_0.3_eV_of_the_conduction_band_bottom_percent": {"La 4f": 94, "La 5d": 2, "I 5p": 1, "Tl 6p": 1, "the rest": 1}, "shares_of_the_highest_filled_state_percent": {"I 5p": 77, "Tl 6s": 19, "La 4f": 1, "La 5d": 1, "the rest": 2}, "shares_of_the_lowest_empty_state_percent": {"La 4f": 98, "the rest": 1}}, "structure": {"cell": {"a": 8.652, "c": 22.034}, "sites": [["K", "3a", 0, 0, 0], ["K", "3a", 0, 0, 0.4852], ["Tl", "3a", 0, 0, 0.2008], ["La", "3a", 0, 0, 0.6908], ["I", "9b", 0.0062, 0.3829, 0.4352], ["I", "9b", 0.0476, 0.6733, 0.2682]], "relaxed_in": "r²SCAN+rVV10", "starting_structure": "a calculated one from the Alexandria database"}, "ground_state": {"method": "r²SCAN+rVV10", "program": "our DFT code", "energy_above_hull_meV_per_atom": 66, "magnetic_order": "none"}, "notes_on_the_results": {"notes": ["Part of Tl 6p lies far down, among the s bands, which pull its lower mark down to −11.3 eV, and can pull its centre too, which comes out at −3.29 eV, so neither is given as a value.", "Part of La 5d lies far down, among the s bands, which pull its lower mark down to −9.8 eV, and can pull its centre too, which comes out at −2.32 eV, so neither is given as a value.", "The highest energy at which K 3p holds most of the states is −12.73 eV, and the next band begins 1.10 eV above that."]}, "run_times": {"this_property": ["Our DFT code, r²SCAN+rVV10 single point with density of states (10 atoms, 4×4×4 k-mesh, 8×8×8 k-mesh for the density of states): 46 s on 16 vCPUs (AMD EPYC)."]}}